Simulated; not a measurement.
{"formula": "Sc3CrO6", "space_group": "R-3", "property": "relaxed structure and ground state", "method": {"name": "r²SCAN+rVV10", "program": "dft", "in_general": "The crystal is relaxed with density functional theory in a plane-wave PAW code, using r²SCAN+rVV10, with spin. That is r²SCAN, a meta-GGA functional, with the nonlocal rVV10 term for dispersion forces. DFT starts from a learned potential's guess (PET-MAD or PET-OMat) where that lies near the starting structure, and from the starting structure too where the guess goes far. A few collinear magnetic orders are tried wherever a moment survives, and the relaxation keeps the starting symmetry unless such an order lowers it. All this is at 0 K, for perfectly ordered crystals, without zero-point energy, spin–orbit coupling or a Hubbard U."}, "values": {"volume_Å3_per_atom": 11.26, "density_g_per_cm3": 4.17, "formation_energy_eV_per_atom": -3.562, "cohesive_energy_eV_per_atom": 6.91, "band_gap_eV": 3.03, "least_direct_gap_eV": 3.05, "magnetic_order": "antiferromagnetic", "net_spin_moment_μB_per_formula_unit": 0.0, "largest_atomic_spin_moment_μB": 2.42}, "structure": {"cell": {"a": 8.753, "c": 10.184}, "sites": [["Sc", "18f", 0.0429, 0.2674, 0.2046], ["Cr", "3a", 0, 0, 0], ["Cr", "3b", 0, 0, 0.5], ["O", "18f", 0.0244, 0.2081, 0.4006], ["O", "18f", 0.0275, 0.1868, 0.8789]], "relaxed_in": "r²SCAN+rVV10", "starting_structure": "a calculated one from the Alexandria database", "before_relaxation": {"space_group": "R-3", "cell": {"a": 8.86, "c": 10.345}, "sites": [["Sc", "18f", 0.0423, 0.267, 0.2058], ["Cr", "3a", 0, 0, 0], ["Cr", "3b", 0, 0, 0.5], ["O", "18f", 0.025, 0.2104, 0.4011], ["O", "18f", 0.0273, 0.1868, 0.8772]]}}, "notes_on_the_results": {"notes": ["Relaxed Sc₃CrO₆: space group R-3, 20 atoms in the primitive cell, 11.26 Å³ per atom, 4.17 g/cm³", "Neighbours: Sc has 6 O at 2.05 to 2.17 Å. Cr1 has 6 O at 1.96 Å [CrO₆ octahedron, angles 85 to 95°]. Cr2 has 6 O at 2.00 Å [CrO₆ octahedron, angles 83 to 97°]. O1 has 1 Cr at 2.00 Å and 3 Sc (1 at 2.05, 1 at 2.16 and 1 at 2.17 Å). O2 has 1 Cr at 1.96 Å and 3 Sc (1 at 2.09, 1 at 2.10 and 1 at 2.13 Å). The shortest Sc–Cr distance is 3.01 Å and Sc–Sc 3.22 Å.", "Formation energy: −3.562 eV per atom, from hcp Sc (space group P6_3/mmc, ferromagnetic in r²SCAN+rVV10, unlike the real metal; the moments lower it by about 40 meV per atom), antiferromagnetic bcc Cr (space group Im-3m) and O₂ molecules.", "Magnetism: undecided, since the lowest states are too close to rank with confidence. One has a net moment of 1.5 μB per formula unit, and the results here are for another, which is antiferromagnetic, with no net moment. Spins are opposed in half of the Cr1–Cr2 pairs at 5.09 Å and in half at 5.33 Å. The spins form (001) layers 1.7 Å apart, two up and two down. The moments within atomic spheres, whose radii are about 0.4 of each atom's shortest bond and so grow with it, are Cr1 ±2.36, Cr2 ±2.42 μB.", "This is the lowest state found from eight collinear starts. On the structure relaxed from parallel spins, rougher runs with fewer k-points give the states these energies in meV per Cr, by the share of pairs that are opposed: this order (half of Cr1–Cr2 at 5.09 Å, half at 5.33 Å, all of Cr1–Cr1 at 6.09 Å and all of Cr2–Cr2 at 6.09 Å), −0.7; none of Cr1–Cr2 at 5.09 Å, 2/3 at 5.33 Å, 2/3 of Cr1–Cr1 at 6.09 Å and 2/3 of Cr2–Cr2 at 6.09 Å, −0.4; all of Cr1–Cr2 at 5.09 Å, 1/3 at 5.33 Å, 2/3 of Cr1–Cr1 at 6.09 Å and 2/3 of Cr2–Cr2 at 6.09 Å, −0.3; parallel, 0. With the full k-points, and relaxed only where that promised a gain, this state lies 0.7 meV per Cr below parallel spins. Relaxing this order promised next to no gain, so its structure is the one to which the parallel start relaxed. The gap depends on the order: in r²SCAN+rVV10 and on the same k-points, the other state, with a net moment of 1.5 μB per formula unit, has a gap that is 0.12 eV narrower. In the rougher runs, an opposed order at −0.7 meV per Cr has a gap in r²SCAN+rVV10 that is 0.20 eV wider than parallel spins'. The list leaves out further states, from −0.3 up.", "Band gap (r²SCAN+rVV10): 3.03 eV, indirect. The least direct gap is 3.05 eV. That is in the zone of the magnetic cell, which is twice as large as the crystal's primitive cell and folds its bands."]}, "run_times": {"this_calculation": ["The learned potential PET-OMat, first guess at the structure, which DFT may not use (20 atoms): 12 s on 4 vCPUs (AMD EPYC).", "r²SCAN+rVV10 single point, 12 runs (spin-polarised): from 4 s (20 atoms, 54 k-points) to 64 s (80 atoms, 54 k-points) on 16 vCPUs, summing to 3.6 min.", "r²SCAN+rVV10 single point, 3 runs (20 atoms, 32 k-points, light settings): from 8 s to 9 s (spin-polarised) on 4 vCPUs (Intel Xeon), summing to 26 s.", "r²SCAN+rVV10 relaxation (20 atoms, 54 k-points, spin-polarised, 5 steps): 5 s on 16 vCPUs (AMD EPYC).", "r²SCAN+rVV10 single point with band energies, 2 runs (40 atoms, 108 k-points, spin-polarised): 50 s (bands at 41 k-points) and 74 s (bands at 43 k-points) on 16 vCPUs (AMD EPYC).", "Together these used 94 vCPU-minutes."]}}